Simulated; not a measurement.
{"series": "the step X–H → bare X + H on a nearby anion (X is the site's own atom), at the dangling bonds in a stack of amorphous HfO₂ on monolayer WSe₂", "what_changes": "the site", "about": "These values are gathered from the members' own records, and the series may have further members that aren't given here. A pair of members is compared in the methods that have both. The methods disagree on it if two put it in opposite orders, each by more than any stated margin, and it's otherwise too close to tell if one is within that margin. Signs are counted likewise. A percentage is null where the mean size is within the margin. Agreement between methods doesn't show that they're right.", "quantities": [{"quantity": "the barrier from the start, in eV", "methods_and_checks": ["Plane-wave PAW DFT, with waves that fade out about a cutoff of 510 eV and end at 561, the one k-point (¼, ¼, ¼) and 0.01 eV of Gaussian smearing. A learned potential proposed each route, and r²SCAN and HSE06 each relaxed its ends and its elastic band, unless a member's note says otherwise. The other hybrids are single points on HSE06's path, and the other functionals on r²SCAN's. Each member has its own lowest route, so the partner atoms can differ, as well as what the series changes. A route has a start and an end. Each is this route's own local minimum, with the reactants or the products side by side, and their lowest form can lie well under it. In this stack r²SCAN has rVV10 and HSE06 has D3(BJ), and the others have no dispersion. Against 10 measured activation energies of H₂'s reaction with dangling bonds and of the H's loss, with zero-point terms, HSE06 was 0.35 eV off on average (16% of their size). That missed our marks, but beat predicting no change between like cases. The others' mean misses were: HISS 0.36 eV (17%), r²SCAN 0.39 eV (18%). At the Si and Ge of a channel, its barriers counted from H₂ in the gas were on average 0.33 eV too low (21%), and its energies to free an H atom 0.48 eV too high (18%). Some of the measured barriers count from H₂ dissolved in the oxide, which could move that first error by 0.1 eV (6%) either way. Those are all in Si, SiGe, SiC or SiO₂, and no other material's, passivant's or step's energy was checked."], "members": [{"member": "a dangling bond on O, backed by one Hf, at H205, 1.2 Å into the amorphous HfO₂ from interface 1, monolayer WSe₂ under amorphous HfO₂", "note": "In HSE06 O195 doesn't end bare, but bonded to Hf57 too.", "HSE06": 1.72, "HISS": 1.83, "r²SCAN": 1.73, "RPBE": 1.61}, {"member": "a dangling bond on O, backed by two Hf, at H210, 1.2 Å into the amorphous HfO₂ from interface 2, monolayer WSe₂ over amorphous HfO₂", "note": "In HSE06 an atom over 5 Å away moves by over 0.4 Å between the ends, so the energies may include a change in the stack itself. The two paths differ in whether Hf51–O122, Hf80–O163 and Hf54–O148 change, so some of the functionals' spread may come from that.", "HSE06": 0.39, "HISS": 0.43, "r²SCAN": 0.41, "RPBE": 0.42}], "agreement": {"margin": 0.05, "all methods": {"on_each_member's_sign": {"agree": 2, "disagree": 0}, "on_each_pair's_order": {"agree": 1, "disagree": 0}}, "HISS against HSE06": {"on_each_member's_sign": {"agree": 2, "disagree": 0}, "on_each_pair's_order": {"agree": 1, "disagree": 0}, "mean_difference": 0.075, "mean_absolute_difference_as_percent_of_the_mean_size": 7.1, "mean_absolute_difference_in_changes_between_members_as_percent_of_their_mean_size": 5.3}, "r²SCAN against HSE06": {"on_each_member's_sign": {"agree": 2, "disagree": 0}, "on_each_pair's_order": {"agree": 1, "disagree": 0}, "mean_difference": 0.015, "mean_absolute_difference_as_percent_of_the_mean_size": 1.4, "mean_absolute_difference_in_changes_between_members_as_percent_of_their_mean_size": 0.8}, "RPBE against HSE06": {"on_each_member's_sign": {"agree": 2, "disagree": 0}, "on_each_pair's_order": {"agree": 1, "disagree": 0}, "mean_difference": -0.04, "mean_absolute_difference_as_percent_of_the_mean_size": 6.6, "mean_absolute_difference_in_changes_between_members_as_percent_of_their_mean_size": 10.5}}}, {"quantity": "the reverse barrier, in eV", "methods_and_checks": ["Plane-wave PAW DFT, with waves that fade out about a cutoff of 510 eV and end at 561, the one k-point (¼, ¼, ¼) and 0.01 eV of Gaussian smearing. A learned potential proposed each route, and r²SCAN and HSE06 each relaxed its ends and its elastic band, unless a member's note says otherwise. The other hybrids are single points on HSE06's path, and the other functionals on r²SCAN's. Each member has its own lowest route, so the partner atoms can differ, as well as what the series changes. A route has a start and an end. Each is this route's own local minimum, with the reactants or the products side by side, and their lowest form can lie well under it. In this stack r²SCAN has rVV10 and HSE06 has D3(BJ), and the others have no dispersion. Against 10 measured activation energies of H₂'s reaction with dangling bonds and of the H's loss, with zero-point terms, HSE06 was 0.35 eV off on average (16% of their size). That missed our marks, but beat predicting no change between like cases. The others' mean misses were: HISS 0.36 eV (17%), r²SCAN 0.39 eV (18%). At the Si and Ge of a channel, its barriers counted from H₂ in the gas were on average 0.33 eV too low (21%), and its energies to free an H atom 0.48 eV too high (18%). Some of the measured barriers count from H₂ dissolved in the oxide, which could move that first error by 0.1 eV (6%) either way. Those are all in Si, SiGe, SiC or SiO₂, and no other material's, passivant's or step's energy was checked."], "members": [{"member": "a dangling bond on O, backed by one Hf, at H205, 1.2 Å into the amorphous HfO₂ from interface 1, monolayer WSe₂ under amorphous HfO₂", "note": "In HSE06 O195 doesn't end bare, but bonded to Hf57 too.", "HSE06": 0.47, "HISS": 0.55, "r²SCAN": 0.52, "RPBE": 0.44}, {"member": "a dangling bond on O, backed by two Hf, at H210, 1.2 Å into the amorphous HfO₂ from interface 2, monolayer WSe₂ over amorphous HfO₂", "note": "In HSE06 an atom over 5 Å away moves by over 0.4 Å between the ends, so the energies may include a change in the stack itself. The two paths differ in whether Hf51–O122, Hf80–O163 and Hf54–O148 change, so some of the functionals' spread may come from that.", "HSE06": 0.22, "HISS": 0.26, "r²SCAN": 0.2, "RPBE": 0.18}], "agreement": {"margin": 0.05, "all methods": {"on_each_member's_sign": {"agree": 2, "disagree": 0}, "on_each_pair's_order": {"agree": 1, "disagree": 0}}, "HISS against HSE06": {"on_each_member's_sign": {"agree": 2, "disagree": 0}, "on_each_pair's_order": {"agree": 1, "disagree": 0}, "mean_difference": 0.06, "mean_absolute_difference_as_percent_of_the_mean_size": 17.4, "mean_absolute_difference_in_changes_between_members_as_percent_of_their_mean_size": 16.0}, "r²SCAN against HSE06": {"on_each_member's_sign": {"agree": 2, "disagree": 0}, "on_each_pair's_order": {"agree": 1, "disagree": 0}, "mean_difference": 0.015, "mean_absolute_difference_as_percent_of_the_mean_size": 10.1, "mean_absolute_difference_in_changes_between_members_as_percent_of_their_mean_size": 28.0}, "RPBE against HSE06": {"on_each_member's_sign": {"agree": 2, "disagree": 0}, "on_each_pair's_order": {"agree": 1, "disagree": 0}, "mean_difference": -0.035, "mean_absolute_difference_as_percent_of_the_mean_size": 10.1, "mean_absolute_difference_in_changes_between_members_as_percent_of_their_mean_size": 4.0}}}, {"quantity": "the reaction energy, in eV", "methods_and_checks": ["Plane-wave PAW DFT, with waves that fade out about a cutoff of 510 eV and end at 561, the one k-point (¼, ¼, ¼) and 0.01 eV of Gaussian smearing. A learned potential proposed each route, and r²SCAN and HSE06 each relaxed its ends and its elastic band, unless a member's note says otherwise. The other hybrids are single points on HSE06's path, and the other functionals on r²SCAN's. Each member has its own lowest route, so the partner atoms can differ, as well as what the series changes. A route has a start and an end. Each is this route's own local minimum, with the reactants or the products side by side, and their lowest form can lie well under it. In this stack r²SCAN has rVV10 and HSE06 has D3(BJ), and the others have no dispersion. Against 10 measured activation energies of H₂'s reaction with dangling bonds and of the H's loss, with zero-point terms, HSE06 was 0.35 eV off on average (16% of their size). That missed our marks, but beat predicting no change between like cases. The others' mean misses were: HISS 0.36 eV (17%), r²SCAN 0.39 eV (18%). At the Si and Ge of a channel, its barriers counted from H₂ in the gas were on average 0.33 eV too low (21%), and its energies to free an H atom 0.48 eV too high (18%). Some of the measured barriers count from H₂ dissolved in the oxide, which could move that first error by 0.1 eV (6%) either way. Those are all in Si, SiGe, SiC or SiO₂, and no other material's, passivant's or step's energy was checked."], "members": [{"member": "a dangling bond on O, backed by one Hf, at H205, 1.2 Å into the amorphous HfO₂ from interface 1, monolayer WSe₂ under amorphous HfO₂", "note": "In HSE06 O195 doesn't end bare, but bonded to Hf57 too.", "HSE06": 1.24, "HISS": 1.29, "r²SCAN": 1.21, "RPBE": 1.16}, {"member": "a dangling bond on O, backed by two Hf, at H210, 1.2 Å into the amorphous HfO₂ from interface 2, monolayer WSe₂ over amorphous HfO₂", "note": "In HSE06 an atom over 5 Å away moves by over 0.4 Å between the ends, so the energies may include a change in the stack itself. The two paths differ in whether Hf51–O122, Hf80–O163 and Hf54–O148 change, so some of the functionals' spread may come from that.", "HSE06": 0.16, "HISS": 0.17, "r²SCAN": 0.22, "RPBE": 0.23}], "agreement": {"margin": 0.05, "all methods": {"on_each_member's_sign": {"agree": 2, "disagree": 0}, "on_each_pair's_order": {"agree": 1, "disagree": 0}}, "HISS against HSE06": {"on_each_member's_sign": {"agree": 2, "disagree": 0}, "on_each_pair's_order": {"agree": 1, "disagree": 0}, "mean_difference": 0.03, "mean_absolute_difference_as_percent_of_the_mean_size": 4.3, "mean_absolute_difference_in_changes_between_members_as_percent_of_their_mean_size": 3.7}, "r²SCAN against HSE06": {"on_each_member's_sign": {"agree": 2, "disagree": 0}, "on_each_pair's_order": {"agree": 1, "disagree": 0}, "mean_difference": 0.015, "mean_absolute_difference_as_percent_of_the_mean_size": 6.4, "mean_absolute_difference_in_changes_between_members_as_percent_of_their_mean_size": 8.3}, "RPBE against HSE06": {"on_each_member's_sign": {"agree": 2, "disagree": 0}, "on_each_pair's_order": {"agree": 1, "disagree": 0}, "mean_difference": -0.005, "mean_absolute_difference_as_percent_of_the_mean_size": 10.7, "mean_absolute_difference_in_changes_between_members_as_percent_of_their_mean_size": 13.9}}}, {"quantity": "the top's height over the separated reactants, with the site neutral, any molecule in the gas and any carrier at the band edge of monolayer WSe₂, in eV", "methods_and_checks": ["Plane-wave PAW DFT, with waves that fade out about a cutoff of 510 eV and end at 561, the one k-point (¼, ¼, ¼) and 0.01 eV of Gaussian smearing. A learned potential proposed each route, and r²SCAN and HSE06 each relaxed its ends and its elastic band, unless a member's note says otherwise. The other hybrids are single points on HSE06's path, and the other functionals on r²SCAN's. Each member has its own lowest route, so the partner atoms can differ, as well as what the series changes. A route has a start and an end. Each is this route's own local minimum, with the reactants or the products side by side, and their lowest form can lie well under it. In this stack r²SCAN has rVV10 and HSE06 has D3(BJ), and the others have no dispersion. Against 10 measured activation energies of H₂'s reaction with dangling bonds and of the H's loss, with zero-point terms, HSE06 was 0.35 eV off on average (16% of their size). That missed our marks, but beat predicting no change between like cases. The others' mean misses were: HISS 0.36 eV (17%), r²SCAN 0.39 eV (18%). At the Si and Ge of a channel, its barriers counted from H₂ in the gas were on average 0.33 eV too low (21%), and its energies to free an H atom 0.48 eV too high (18%). Some of the measured barriers count from H₂ dissolved in the oxide, which could move that first error by 0.1 eV (6%) either way. Those are all in Si, SiGe, SiC or SiO₂, and no other material's, passivant's or step's energy was checked."], "members": [{"member": "a dangling bond on O, backed by one Hf, at H205, 1.2 Å into the amorphous HfO₂ from interface 1, monolayer WSe₂ under amorphous HfO₂", "note": "In HSE06 O195 doesn't end bare, but bonded to Hf57 too.", "HSE06": 1.72, "HISS": 1.84, "r²SCAN": 1.73, "RPBE": 1.61}, {"member": "a dangling bond on O, backed by two Hf, at H210, 1.2 Å into the amorphous HfO₂ from interface 2, monolayer WSe₂ over amorphous HfO₂", "note": "In HSE06 an atom over 5 Å away moves by over 0.4 Å between the ends, so the energies may include a change in the stack itself. The two paths differ in whether Hf51–O122, Hf80–O163 and Hf54–O148 change, so some of the functionals' spread may come from that.", "HSE06": 0.39, "HISS": 0.43, "r²SCAN": 0.41, "RPBE": 0.42}], "agreement": {"margin": 0.05, "all methods": {"on_each_member's_sign": {"agree": 2, "disagree": 0}, "on_each_pair's_order": {"agree": 1, "disagree": 0}}, "HISS against HSE06": {"on_each_member's_sign": {"agree": 2, "disagree": 0}, "on_each_pair's_order": {"agree": 1, "disagree": 0}, "mean_difference": 0.08, "mean_absolute_difference_as_percent_of_the_mean_size": 7.6, "mean_absolute_difference_in_changes_between_members_as_percent_of_their_mean_size": 6.0}, "r²SCAN against HSE06": {"on_each_member's_sign": {"agree": 2, "disagree": 0}, "on_each_pair's_order": {"agree": 1, "disagree": 0}, "mean_difference": 0.015, "mean_absolute_difference_as_percent_of_the_mean_size": 1.4, "mean_absolute_difference_in_changes_between_members_as_percent_of_their_mean_size": 0.8}, "RPBE against HSE06": {"on_each_member's_sign": {"agree": 2, "disagree": 0}, "on_each_pair's_order": {"agree": 1, "disagree": 0}, "mean_difference": -0.04, "mean_absolute_difference_as_percent_of_the_mean_size": 6.6, "mean_absolute_difference_in_changes_between_members_as_percent_of_their_mean_size": 10.5}}}]}